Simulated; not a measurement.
{"material": "amorphous B₅₂Si₂₂Al₁₆Zn₁₀ oxide", "family": "silicate glasses and oxynitrides", "design": {"base": "B", "second": "Si", "second_percent": 22, "third": "Al", "third_percent": 16, "fourth": "Zn", "fourth_percent": 10, "nitrogen": 0}, "nominal_atomic_percent": {"Al": 6.25, "B": 20.31, "O": 60.94, "Si": 8.59, "Zn": 3.91}, "method": "One cell of this glass, which learned potentials quenched from the melt and DFT then relaxed. One cell's values scatter about the glass's. Springs kept the hot anions from pairing. So fast a quench leaves more disorder than a real glass has, and the composition may really crystallise or unmix. VASP then calculated the cells in r²SCAN+rVV10 at one k-point, without spin. A cell counts as relaxed if no force is over 0.15 eV/Å. A learned potential proposes how the ions follow a strain or a field, and directions in which it slides are pinned. That can leave one cell's modulus a fifth too high. The moduli are Voigt's averages, an upper bound. Neighbours are counted within 1.32 times the cation's usual distance to its three nearest anions, and their means are over the cations. The mean bond length averages each kind of bond's median. The formation energy is from the elements' crystals and molecules, whose runs had their own cutoff and k-meshes, with no correction. The electrons' responses are plain r²SCAN's. The spectrum is of independent electrons on a finer mesh, with the empty bands raised by HSE06's shift. Tauc's line is fitted where α is 30,000 to 200,000 per cm, and no gap is given where it ends well below the cells' lowest transitions. The index is at 633 nm, from ε∞ in a finite field, with that spectrum's dispersion.", "check_against_measurements": {"summary": "Against measurements on dense films and bulk glasses of oxides and oxynitrides, this method's mean error, and its root-mean-square error in a change, were: density 1% low and 5% (45 cases); Young's modulus 18% low and 21% (29 cases); index 1% high and 3% (34 cases); dielectric constant κ 3% low and 37% (76 cases); Tauc gap 13% low and 23% (31 cases, and 1 with no value). Over amorphous materials of all sorts, they were 1% high and 2% for 50 bond lengths, and 1% high and 13% for 53 coordination numbers. No formation energy or thermal conductivity was compared.", "properties": {"density": {"bar": "met", "least_change_taken_as_resolved": "12%"}, "Young's modulus": {"bar": "missed, with an error in a change of 21% (23% among films), against a bar of 11% and 64% for predicting no change", "least_change_taken_as_resolved": "26%"}, "refractive index": {"bar": "missed, with an error in a change of 4.1% among films, against a bar of 3.5% and 19% for predicting no change", "least_change_taken_as_resolved": "7%"}, "dielectric constant κ": {"bar": "missed, with an error in a change of 37% (45% among films), against a bar of 15% and 90% for predicting no change", "least_change_taken_as_resolved": "57%"}, "Tauc gap": {"bar": "missed, with an error in a change of 23%, against a bar of 9% and 39% for predicting no change", "least_change_taken_as_resolved": "26%"}, "mean bond length": {"bar": "missed, with an error in a change of 2.7% among films, against a bar of 2% and 22% for predicting no change", "least_change_taken_as_resolved": "4%"}, "mean coordination number": {"bar": "missed, with an error in a change of 13% (15% among films), against a bar of 10% and 69% for predicting no change", "least_change_taken_as_resolved": "17%"}}}, "atoms_in_the_cell": {"Al": 7, "B": 21, "O": 62, "Si": 8, "Zn": 4}, "density_g_per_cm3": 2.471, "youngs_modulus_gpa": 45.834, "mean_coordination": 3.5, "mean_bond_length_angstrom": 1.581, "formation_energy_ev_per_atom": -2.663, "static_dielectric_constant": 5.719, "refractive_index": 1.539, "tauc_gap_ev": 5.828, "bulk_modulus_gpa": 31.373, "shear_modulus_gpa": 18.239, "electronic_dielectric_constant": 2.341, "hse06_gap_between_levels_at_gamma_ev": 5.656, "failures": [], "structure_from_the_learned_potential": {"cubic_cell_side_angstrom": 10.88, "positions_angstrom": {"Al": [[6.32, 4.217, 4.064], [1.167, 6.082, 2.697], [10.823, 8.121, 1.164], [9.566, 5.181, 1.274], [4.739, 0.987, 1.873], [8.262, 9.56, 2.477], [4.946, 7.729, 10.252]], "B": [[1.033, 10.559, 5.759], [4.655, 4.005, 1.952], [8.843, 7.438, 5.882], [5.399, 3.042, 7.453], [10.165, 7.909, 3.789], [7.271, 0.15, 0.289], [2.718, 0.658, 4.237], [3.198, 0.555, 10.542], [3.276, 4.295, 10.68], [10.293, 2.423, 0.485], [1.713, 2.63, 10.613], [5.725, 9.518, 3.121], [6.08, 0.658, 7.461], [2.258, 4.352, 4.229], [2.594, 7.623, 1.074], [6.906, 6.036, 0.354], [10.493, 1.289, 7.282], [9.604, 1.275, 2.556], [6.618, 6.617, 5.455], [1.865, 5.759, 6.053], [9.621, 6.14, 7.855]], "O": [[0.508, 2.034, 10.617], [9.09, 9.409, 8.396], [5.289, 4.945, 2.779], [2.953, 10.779, 9.374], [7.723, 9.903, 0.877], [7.519, 7.39, 6.19], [6.544, 5.052, 10.312], [9.555, 3.823, 5.399], [2.751, 6.733, 2.105], [3.061, 0.633, 2.918], [5.889, 4.265, 7.848], [1.549, 4.448, 3.112], [3.635, 0.969, 5.216], [3.891, 4.549, 0.976], [5.102, 6.641, 8.816], [5.288, 6.895, 5.473], [9.796, 8.582, 2.565], [6.284, 2.007, 7.471], [2.855, 1.863, 10.695], [7.644, 0.428, 9.862], [10.231, 8.796, 10.631], [2.231, 6.854, 6.827], [5.939, 7.015, 0.639], [5.354, 3.066, 4.898], [9.258, 8.134, 4.771], [9.617, 4.88, 2.997], [0.927, 4.886, 6.452], [0.08, 6.354, 1.265], [3.321, 7.658, 10.847], [8.099, 6.04, 0.931], [8.778, 0.292, 3.092], [0.715, 8.447, 8.406], [3.974, 4.425, 9.531], [1.44, 0.276, 4.6], [9.57, 6.853, 9.009], [4.834, 2.702, 2.181], [9.752, 1.351, 1.211], [4.585, 8.775, 2.805], [7.162, 10.727, 7.383], [9.66, 4.782, 7.86], [9.813, 3.657, 0.511], [2.669, 3.175, 4.739], [4.089, 2.889, 7.062], [0.409, 7.199, 3.83], [6.455, 1.07, 0.961], [6.901, 8.893, 3.328], [5.631, 0.033, 3.144], [5.211, 9.253, 9.496], [4.824, 0.134, 7.567], [7.114, 5.56, 4.769], [3.331, 8.816, 7.729], [0.15, 2.534, 7.131], [0.18, 0.196, 6.677], [7.674, 3.152, 3.548], [1.935, 3.976, 10.627], [9.406, 1.131, 8.075], [1.47, 9.265, 5.959], [9.792, 6.842, 6.665], [10.096, 2.238, 3.39], [1.636, 8.642, 1.327], [2.587, 5.539, 4.928], [3.918, 10.845, 0.658]], "Si": [[10.112, 8.4, 9.111], [4.132, 9.989, 8.59], [1.8, 8.373, 7.252], [10.484, 3.988, 6.698], [5.417, 5.066, 9.155], [9.273, 3.574, 3.829], [3.964, 2.54, 5.474], [8.349, 10.842, 8.489]], "Zn": [[7.107, 1.401, 2.857], [2.982, 9.758, 2.174], [4.491, 7.242, 7.062], [4.83, 6.849, 2.532]]}}, "structure_relaxed_by_dft": {"cubic_cell_side_angstrom": 10.837, "positions_angstrom": {"Al": [[6.293, 4.192, 4.027], [1.129, 6.029, 2.707], [10.767, 8.102, 1.175], [9.516, 5.163, 1.29], [4.721, 1.0, 1.835], [8.211, 9.5, 2.522], [4.91, 7.716, 10.224]], "B": [[1.029, 10.491, 5.719], [4.612, 4.002, 1.933], [8.775, 7.418, 5.9], [5.401, 3.054, 7.405], [10.123, 7.87, 3.82], [7.249, 0.115, 0.296], [2.691, 0.659, 4.198], [3.164, 0.587, 10.443], [3.23, 4.306, 10.61], [10.231, 2.398, 0.489], [1.672, 2.655, 10.507], [5.662, 9.5, 3.143], [6.104, 0.675, 7.414], [2.258, 4.29, 4.184], [2.575, 7.56, 1.093], [6.867, 6.044, 0.375], [10.496, 1.267, 7.273], [9.573, 1.248, 2.578], [6.573, 6.616, 5.374], [1.892, 5.716, 6.004], [9.599, 6.085, 7.882]], "O": [[0.475, 2.033, 10.541], [9.082, 9.338, 8.328], [5.227, 4.938, 2.783], [2.925, 10.755, 9.276], [7.693, 9.835, 0.915], [7.435, 7.374, 6.165], [6.526, 5.068, 10.258], [9.508, 3.789, 5.417], [2.723, 6.681, 2.136], [3.03, 0.682, 2.877], [5.865, 4.295, 7.78], [1.523, 4.386, 3.084], [3.612, 0.921, 5.197], [3.812, 4.509, 0.973], [5.081, 6.659, 8.748], [5.233, 6.909, 5.319], [9.753, 8.539, 2.59], [6.3, 2.03, 7.436], [2.822, 1.899, 10.566], [7.634, 0.368, 9.822], [10.228, 8.816, 10.593], [2.276, 6.809, 6.775], [5.901, 7.013, 0.649], [5.356, 3.017, 4.864], [9.223, 8.128, 4.806], [9.624, 4.875, 3.017], [0.932, 4.867, 6.398], [0.072, 6.335, 1.263], [3.284, 7.592, 10.807], [8.054, 6.023, 0.978], [8.735, 0.278, 3.122], [0.753, 8.391, 8.367], [3.964, 4.442, 9.48], [1.415, 0.266, 4.559], [9.589, 6.808, 9.034], [4.853, 2.704, 2.145], [9.732, 1.312, 1.231], [4.509, 8.774, 2.831], [7.191, 10.705, 7.314], [9.673, 4.725, 7.886], [9.73, 3.624, 0.551], [2.673, 3.116, 4.699], [4.085, 2.875, 7.024], [0.396, 7.137, 3.862], [6.432, 1.05, 0.946], [6.833, 8.86, 3.372], [5.588, 0.059, 3.132], [5.181, 9.251, 9.489], [4.852, 0.148, 7.527], [7.087, 5.546, 4.72], [3.354, 8.794, 7.654], [0.209, 2.506, 7.108], [0.203, 0.167, 6.66], [7.661, 3.154, 3.514], [1.883, 4.003, 10.514], [9.42, 1.116, 8.082], [1.47, 9.194, 5.9], [9.691, 6.784, 6.684], [10.066, 2.222, 3.402], [1.626, 8.599, 1.358], [2.61, 5.479, 4.877], [3.869, 0.004, 0.62]], "Si": [[10.113, 8.366, 9.086], [4.132, 9.967, 8.532], [1.827, 8.325, 7.201], [10.471, 3.952, 6.693], [5.403, 5.086, 9.099], [9.254, 3.565, 3.838], [3.964, 2.488, 5.446], [8.353, 10.779, 8.449]], "Zn": [[7.067, 1.399, 2.878], [2.928, 9.766, 2.132], [4.495, 7.206, 6.967], [4.75, 6.843, 2.718]]}}, "run_times": ["melt and quench on the learned potential PET-MAD-S 1.6 (with VASP's single points, to correct its pressure), 6 runs (97 to 102 atoms): 3,743 to 3,987 s each on 4 vCPUs (Intel Xeon).", "r²SCAN+rVV10 relaxation in VASP, 6 runs (97 to 102 atoms): 630 to 1,881 s each on 16 vCPUs (AMD EPYC, Intel Xeon).", "r²SCAN response to a field in VASP, 4 runs (97 to 102 atoms): 660 to 1,943 s each on 16 vCPUs (AMD EPYC, Intel Xeon).", "r²SCAN+rVV10 force constants in VASP, 4 runs (97 to 102 atoms): 1,220 to 1,650 s each on 16 vCPUs (AMD EPYC, Intel Xeon).", "r²SCAN+rVV10 elastic constants in VASP, 6 runs (97 to 102 atoms): 1,466 to 2,540 s each on 16 vCPUs (AMD EPYC, Intel Xeon).", "HSE06 levels in VASP, 4 runs (97 to 102 atoms): 102 to 390 s each on 16 vCPUs (AMD EPYC, Intel Xeon).", "r²SCAN optical spectrum in VASP, 4 runs (97 to 102 atoms): 314 to 499 s each on 16 vCPUs (AMD EPYC, Intel Xeon).", "r²SCAN response to a field in VASP (again, by damped steps, as the Born charges had missed their sum rule) (100 atoms): 2,029 s on 16 vCPUs (AMD EPYC)."]}